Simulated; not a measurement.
{"title": "HF breaking the Si–O back bond of (*O)₃SiF, with a second HF as the proton's relay, on α-cristobalite SiO₂(101) with 4.9 NH₂ per nm²", "sort": "cleavage of a back bond", "process": "chemical etching, by neutral molecules or atoms in a vacuum, with no ions, light or solvent", "equation": "(*O)₃SiF + HF(g) + HF(g) → (*O)₂SiF₂ + *OH + HF(g)", "notation": "A star marks an atom that is bound to the rest of the solid, a dot a dangling bond, and (g) one molecule or atom in the gas.", "surface": "α-cristobalite SiO₂(101) with 4.9 NH₂ per nm². On the reacting Si atom, F took the place of NH₂.", "molecules": ["HF, hydrogen fluoride"], "series": [{"series": "A molecule breaks one of a surface atom's bonds (the etchant: HF; the surface: α-cristobalite SiO₂(101) with 4.9 NH₂ per nm²; the site: 1; the bond: to *O (a back bond); the atom's end groups: F; the atom's bonds to the solid: 3)", "what_changes": "the proton's relay", "here": "HF"}, {"series": "A molecule breaks one of a surface atom's bonds (the etchant: HF; the proton's relay: HF; the surface: α-cristobalite SiO₂(101) with 4.9 NH₂ per nm²; the site: 1; the bond: to *O (a back bond); the atom's bonds to the solid: 3)", "what_changes": "the atom's end groups", "here": "F"}, {"series": "A molecule breaks one of a surface atom's bonds (the etchant: HF; the proton's relay: HF; the atom's end groups: F; the atom's bonds to the solid: 3; the kind of bond: one to the solid)", "what_changes": "the surface and its site, and where an atom has unlike bonds the one that breaks", "here": "α-cristobalite SiO₂(101) with 4.9 NH₂ per nm²; site 1; (*O)₃SiF; bond to *O (a back bond)"}, {"series": "A molecule breaks one of a surface atom's bonds (the etchant: HF; the proton's relay: HF; the surface: α-cristobalite SiO₂(101) with 4.9 NH₂ per nm²; the site: 1; the atom's end groups at first: F; the kind of bond: one to the solid; the earlier steps' gas: HF)", "what_changes": "the number of earlier steps on that atom", "here": "0, (*O)₃SiF, bond to *O (a back bond)"}], "method": {"slab": "The slab was cut from the bulk crystal, with two sheets of tetrahedra. Its lowest layers are held at the bulk's places, and their cut bonds are capped with H. Its top was annealed with the learned potential PET-MAD-S 1.6, and r²SCAN+rVV10 then chose among several forms. For this record DFT relaxed all but the 40 held atoms of the slab's 118 (Si₃₂N₇H₂₂O₅₆F), in a periodic cell of 12.86 by 12.86 Å at 99° (1.63 nm²) that is 25 Å high. The cell's sides and the held atoms' places were set beforehand, with our DFT code, another plane-wave PAW code.", "dft": "Plane-wave PAW DFT in VASP 6.6.1, with a cutoff of 500 eV, the Γ point alone, Gaussian smearing of 0.01 eV and a dipole correction. Each gas is one molecule in a box, at the same cutoff. The PAW datasets are VASP's F_GW_new, H_GW, N_GW_new, O_GW_new and Si, whose projectors are applied in real space on slabs. Structures were converged on r²SCAN+rVV10's own forces, to 0.03 eV/Å unless a doubt says otherwise, by our optimiser, in which a learned potential only chooses the next point. Each energy is then a single point from a fresh start, with its total moment held at a whole number. Where a closed shell on a slab had orbitals that polarise easily, or a narrow gap, a start with opposed moments was tried too, and a triplet if that won, if the gap was narrow or, in r²SCAN+rVV10, if one atom had filled and empty levels close together. A molecule with a small gap was tried at other total moments. Other methods began from r²SCAN+rVV10's moments, and on a slab kept an open shell's total. The lowest state is given, and that search can miss a lower one. The values in HSE06-D3(BJ), rev-vdW-DF2 and RPBE are such single points on r²SCAN+rVV10's structures, and not those methods' own minima or saddles. RPBE has no dispersion term, so can put a state that dispersion binds, as it does a large adsorbed molecule, far too high. Short launches in RPBE start each run, seed its spins, and print the charges of r²SCAN+rVV10's orbitals, which they then hold still. Their energies and forces, of which VASP can warn, aren't used. HSE06's exact exchange is on VASP's coarser grid (PRECFOCK = Fast), which by an estimate puts about 1% of such cases off by 0.02 to 0.05 eV, or over 10% of a small value.", "search": "Paths were searched with the potential PET-MAD (PET-MAD-S 1.6, learned from r²SCAN without spin), with D3(BJ) added. From 3 choices of reacting atoms it relaxed 179 poses with the bonds half made, tried to climb from 26 of them to saddles, and drove the bonds from 16 other starts, and found 5 paths, repeats included. 5 of the lowest paths were then tried in DFT. The record gives one that runs downhill from the gas if there is one, and otherwise the lowest, preferring those without side reactions. Each saddle has a negative curvature in DFT, and was followed down on both sides. A lower path, or another reaction altogether, may exist. Any barrier between the gas and the path's start wasn't searched for in DFT. Beside those counts, a second search from 40 new starts, with another learned potential, offered DFT two further paths. The lowest product was also sought by a second search, from new starts. Adsorbed forms were then sought again, by 350 relaxations on PET-MAD, this time also keeping those in which a proton passes to a base. Some began on the nearby NH₂ groups, which was only tried for hydrogen halides. DFT relaxed 4 of the new forms, which gave the adsorbed complex.", "clusters": "A value “on a cluster” is the slab's in HSE06-D3(BJ), plus the named method's less HSE06-D3(BJ)'s on H12F3NO3Si3, which is cut from each structure around the reacting atoms, with H on its 8 cut bonds. A gas is its own cluster. Those runs are PySCF's, all-electron and scalar-relativistic (X2C), with density fitting and no counterpoise correction. The functionals are in x2c-TZVPPall with added diffuse functions, and the VV10 and rVV10 terms are evaluated on densities that were converged without them. CCSD(T) is on restricted Hartree–Fock orbitals in x2c-TZVPPall, with a frozen core, and without the empty natural orbitals that MP2 and HSE06 hardly fill. MP2 adds those orbitals and the step to x2c-QZVPPall with diffuse functions, without extrapolating. Whatever the cluster leaves out, such as most of a molecule's binding by dispersion, stays the hybrid's. As a test of the cut, the change from r²SCAN+rVV10 to HSE06-D3(BJ) in the barrier differs by 0.04 eV between cluster and slab, or 3% of that value. In six steps of deposition, ωB97M-V's values on a cluster lay a mean 0.07 eV (6%) from its values on the whole slab in our DFT code, mostly binding more, and 0.19 eV (25%) for one adsorption.", "zero_point_terms": "They are harmonic, from the vibrations of 10 atoms at and around the reacting bonds, with all the others held. DFT's are from central differences of 0.03 Å, which soften the turning of an X–H, so that a free H₂'s or HF's reads up to about 200i cm⁻¹. "}, "known_errors": ["Where 17 saddles from the same search were set against experiments, mostly for small molecules on silicon and metals, r²SCAN+rVV10's energy from the gas was off by 0.38 eV on average (70% of their mean size), and too low in 16. Against seven measured activation energies of eliminations from silanes, halodisilanes and germanes in the gas, r²SCAN+rVV10 with zero-point terms was off by 0.18 eV on average (8%), and missed our mark on the changes between like reactions (0.28 eV off, or about 100% of their mean size). On those molecules ωB97M-V (7%) and CCSD(T) (5%) met our marks. The highest step of one atom's removal didn't predict the measured activation energies of eight whole etches of Si and SiO₂, and missed our mark. Three of those, all by halogens or their atoms, had a stage for which no path to a stable product was found, and the other five were off by 0.8 eV on average (about 80%). These checks, and any counts of repeated searches, are from calculations in our DFT code, another code. The quickest 26 of 28 steps that were searched afresh in both codes had the same sort of outcome, though in one a search found only a part of the path. Their r²SCAN+rVV10 barriers and other energies differed by a mean 0.018 eV (under 2%), and by at most 0.05 eV but for two reaction energies (0.13 and 0.28 eV), whose searches probably found different products. The other 2 weren't compared.", "In a random 44 steps with a whole barrier, a harder search from another seed moved that by a mean 0.04 eV (3%), and lowered no highest saddle by over 0.05 eV, but in two it found only a barrier 0.3 or 0.5 eV (5 or 48%) higher. Of eight with a partial or stray path, it lowered one by 1.05 eV (75% of those barriers' mean). Of 11 with no barrier, it gave a saddle in one. ", "Energies are electronic ones, extrapolated to no smearing, with no zero-point, thermal or entropy terms and no spin–orbit coupling. They hold for this slab and coverage, and the slab's size wasn't varied for this case.", "A lower adsorbed form may still lie nearby. "], "doubts": ["Some of these results are doubtful; see the notes after them."], "reacting_bonds": {"mechanism_searched": "The reacting Si atom gains F, and the O atom from which it parts gains H. The proton goes by way of a second HF, which takes it and gives up one of its own.", "site_and_mechanism": "by a relay", "bonds_to_form": ["Si81–F119", "F121–H120", "O85–H122"], "bonds_to_break": ["F119–H120", "F121–H122", "Si81–O85"]}, "outcome": "Two saddles were found on the path. The step's largest rise is from the adsorbed complex to the products apart.", "values": [{"quantity": "barrier", "definition": "The energy of saddle 1 less that of the adsorbed complex. It's the path's largest rise from a minimum to a later saddle. The path itself starts 0.40 eV above the latter, and no barrier between those two was calculated.", "eV": {"r²SCAN+rVV10": 1.37, "CCSD(T) on a cluster": 1.49, "HSE06-D3(BJ)": 1.49, "rev-vdW-DF2": 1.33, "RPBE": 1.56, "ωB97M-V on a cluster": 1.38}, "agreement": "The slab's 3 methods with dispersion span 0.16 eV, or 12% of r²SCAN+rVV10's value.", "zero_point_term_to_add_eV": {"r²SCAN+rVV10": 0.0}}, {"quantity": "saddle's energy from the gas", "definition": "The energy of saddle 1 less that of the reactants apart. It's negative where the saddle lies below the gas's level.", "eV": {"r²SCAN+rVV10": -0.02, "CCSD(T) on a cluster": 0.44, "HSE06-D3(BJ)": 0.24, "rev-vdW-DF2": 0.03, "RPBE": 0.78, "ωB97M-V on a cluster": 0.25}, "agreement": "The slab's 3 methods with dispersion lie on both sides of zero, and span 0.26 eV.", "zero_point_term_to_add_eV": {"r²SCAN+rVV10": 0.1}}, {"quantity": "reverse barrier", "definition": "The energy of saddle 1 less that of the path's end. It's the largest such rise on the way back from the path's end.", "eV": {"r²SCAN+rVV10": 0.42, "CCSD(T) on a cluster": 0.64, "HSE06-D3(BJ)": 0.49, "rev-vdW-DF2": 0.28, "RPBE": 0.32, "ωB97M-V on a cluster": 0.52}, "agreement": "The slab's 3 methods with dispersion span 0.21 eV, or 50% of r²SCAN+rVV10's value.", "zero_point_term_to_add_eV": {"r²SCAN+rVV10": -0.09}}, {"quantity": "largest rise", "definition": "Each method's own largest rise from one state to a later one, between the reactants and the products, among the states that it calculated. In r²SCAN+rVV10 it's from the adsorbed complex to the products apart. In r²SCAN+rVV10 its surface after the step lies 0.67 eV above the lowest product found, so a better way to the gas may need up to that much less.", "eV": {"r²SCAN+rVV10": 1.56, "CCSD(T) on a cluster": 1.49, "HSE06-D3(BJ)": 1.57, "rev-vdW-DF2": 1.62, "RPBE": 1.58, "ωB97M-V on a cluster": 1.39}, "agreement": "The slab's 3 methods with dispersion span 0.06 eV, or 4% of r²SCAN+rVV10's value.", "zero_point_term_to_add_eV": {"r²SCAN+rVV10": 0.0}}, {"quantity": "adsorption energy", "definition": "The energy of the adsorbed complex less that of the reactants apart. It's negative where the gas binds, before it reacts. Only places near the reacting sites were searched.", "eV": {"r²SCAN+rVV10": -1.4, "CCSD(T) on a cluster": -1.05, "HSE06-D3(BJ)": -1.25, "rev-vdW-DF2": -1.3, "RPBE": -0.79, "ωB97M-V on a cluster": -1.12}, "agreement": "The slab's 3 methods with dispersion agree on the sign, and span 0.15 eV, or 11% of r²SCAN+rVV10's value. RPBE, without dispersion, has the same sign as r²SCAN+rVV10.", "zero_point_term_to_add_eV": {"r²SCAN+rVV10": 0.1}}, {"quantity": "reaction energy", "definition": "The energy of the products apart less that of the reactants apart. It's negative where the step releases energy. The surface after was relaxed from this path's end, and may not be in its lowest form.", "eV": {"r²SCAN+rVV10": 0.16, "CCSD(T) on a cluster": 0.33, "HSE06-D3(BJ)": 0.31, "rev-vdW-DF2": 0.32, "RPBE": 0.79, "ωB97M-V on a cluster": 0.27}, "agreement": "The slab's 3 methods with dispersion agree on the sign, and span 0.16 eV, or 100% of r²SCAN+rVV10's value. RPBE, without dispersion, has the same sign as r²SCAN+rVV10.", "zero_point_term_to_add_eV": {"r²SCAN+rVV10": 0.1}}, {"quantity": "reaction energy to the lowest product found", "definition": "The same equation's energy, to the lowest product of a separate search over sites and conformers, which a learned potential proposed and DFT relaxed. No path to that product was calculated. This case's series take this value. Its route or site: by a relay. In it O57 is bonded to H122 and Si53; Si81 is bonded to F119, F118, O78 and O85; F119 is bonded to Si81; H122 is bonded to O57.", "eV": {"r²SCAN+rVV10": -0.51, "HSE06-D3(BJ)": -0.37, "rev-vdW-DF2": -0.42, "RPBE": -0.11}, "agreement": "The slab's 3 methods with dispersion agree on the sign, and span 0.14 eV, or 27% of r²SCAN+rVV10's value. RPBE, without dispersion, has the same sign as r²SCAN+rVV10."}, {"quantity": "reaction energy before anything leaves", "definition": "The energy of the path's end less that of the reactants apart.", "eV": {"r²SCAN+rVV10": -0.45, "CCSD(T) on a cluster": -0.2, "HSE06-D3(BJ)": -0.25, "rev-vdW-DF2": -0.25, "RPBE": 0.46, "ωB97M-V on a cluster": -0.27}, "agreement": "The slab's 3 methods with dispersion agree on the sign, and span 0.20 eV, or 44% of r²SCAN+rVV10's value. RPBE, without dispersion, has the opposite sign to r²SCAN+rVV10.", "zero_point_term_to_add_eV": {"r²SCAN+rVV10": 0.19}}, {"quantity": "desorption energy of what leaves", "definition": "The energy of the products apart less that of the path's end. It includes the surface's relaxation afterwards, and no barrier to it was searched for. In r²SCAN+rVV10 its surface after the step lies 0.67 eV above the lowest product found, so a better way to the gas may need up to that much less.", "eV": {"r²SCAN+rVV10": 0.61, "CCSD(T) on a cluster": 0.53, "HSE06-D3(BJ)": 0.56, "rev-vdW-DF2": 0.57, "RPBE": 0.33, "ωB97M-V on a cluster": 0.54}, "agreement": "The slab's 3 methods with dispersion agree on the sign, and span 0.05 eV, or 8% of r²SCAN+rVV10's value. RPBE, without dispersion, has the same sign as r²SCAN+rVV10.", "zero_point_term_to_add_eV": {"r²SCAN+rVV10": -0.09}}], "rate_constants": {"about": "log₁₀ of rates in s⁻¹ over one saddle at one site, by harmonic transition-state theory. Each takes its method's energies, and r²SCAN+rVV10's quantum vibrations of the atoms that the zero-point terms cover, with those under 50 cm⁻¹ raised to that. The spread is that of the methods with dispersion. It isn't the whole error, since tunnelling, other paths, anharmonic motion and the other atoms' entropy are left out. None is given where a barrier is too low for the theory, or from a molecule that the method binds by under 3kT. They haven't been checked against measurements, and aren't rates of growth or etching.", "tables": [{"of": "From the adsorbed complex over saddle 1. The molecule can desorb instead, so this doesn't rank gases by how readily they react. The products lie above this saddle, so the whole step can be far slower.", "rates": [{"celsius": 25, "log10_per_second": {"r²SCAN+rVV10": -11.2, "CCSD(T) on a cluster": -13.2, "HSE06-D3(BJ)": -13.2, "rev-vdW-DF2": -10.5, "RPBE": -14.4, "ωB97M-V on a cluster": -11.3}, "spread_in_decades": 2.7}, {"celsius": 250, "log10_per_second": {"r²SCAN+rVV10": -1.3, "CCSD(T) on a cluster": -2.5, "HSE06-D3(BJ)": -2.5, "rev-vdW-DF2": -0.9, "RPBE": -3.2, "ωB97M-V on a cluster": -1.4}, "spread_in_decades": 1.6}, {"celsius": 600, "log10_per_second": {"r²SCAN+rVV10": 3.9, "CCSD(T) on a cluster": 3.2, "HSE06-D3(BJ)": 3.2, "rev-vdW-DF2": 4.1, "RPBE": 2.8, "ωB97M-V on a cluster": 3.9}, "spread_in_decades": 0.9}]}, {"of": "Backwards from the path's end over saddle 1. The molecule can desorb instead, so this doesn't rank gases by how readily they react.", "rates": [{"celsius": 25, "log10_per_second": {"r²SCAN+rVV10": 6.5, "CCSD(T) on a cluster": 2.8, "HSE06-D3(BJ)": 5.4, "rev-vdW-DF2": 8.9, "RPBE": 8.3, "ωB97M-V on a cluster": 4.9}, "spread_in_decades": 6.1}, {"celsius": 250, "log10_per_second": {"r²SCAN+rVV10": 8.8, "CCSD(T) on a cluster": 6.7, "HSE06-D3(BJ)": 8.2, "rev-vdW-DF2": 10.2, "RPBE": 9.8, "ωB97M-V on a cluster": 7.9}, "spread_in_decades": 3.5}, {"celsius": 600, "log10_per_second": {"r²SCAN+rVV10": 10.0, "CCSD(T) on a cluster": 8.7, "HSE06-D3(BJ)": 9.6, "rev-vdW-DF2": 10.8, "RPBE": 10.6, "ωB97M-V on a cluster": 9.4}, "spread_in_decades": 2.1}]}]}, "states": {"about": "All of these are r²SCAN+rVV10's, unless a key names another method. An atom's number is its place in the cell, and a bonded neighbour is any atom within about 1.3 times the sum of the covalent radii, which at a saddle can be a mere contact. Energies count from the surface before the step, with any arriving gas far away. An imaginary wavenumber is from DFT's curvature along a direction that the optimiser's model gave, so its size is roughly a lower limit. Stiff vibrations are the harmonic ones above 1300 cm⁻¹, of the atoms around the reacting bonds alone. A slab's gap and edges are those of the whole thin slab at its k-points, surface states and underside included, so they aren't the material's own. Where a molecule has no bound empty level, its LUMO is a state of its box. The dipole is the whole cell's, and is positive where its positive end is on top. Bader's charges are from VASP's smooth valence density, in basins that critic2 found, and in tests lay up to 0.23 e from those of our DFT code (about 6% of Si's, and 10% of H's). ", "in_order": [{"state": "the surface before the step", "is": "a minimum", "lengths_Å": {"Si81–O85": 1.61}, "bonded_neighbours_Å": {"Si81": "F118 1.59, O78 1.61, O85 1.61, O57 1.61", "O85": "Si81 1.61, Si61 1.62"}, "bader_charges_e": {"Si81": 3.26, "O85": -1.62}, "gap_eV": {"r²SCAN+rVV10": 5.26, "HSE06-D3(BJ)": 5.92}, "band_edges_from_the_vacuum_eV": {"r²SCAN+rVV10": {"highest_filled": -5.86, "lowest_empty": -0.6}, "HSE06-D3(BJ)": {"highest_filled": -6.62, "lowest_empty": -0.7}}, "dipole_e_Å": 1.04, "angles_deg": {"Si81–O85–Si61": 139}}, {"state": "the first arriving gas", "is": "a molecule of HF", "lengths_Å": {"F119–H120": 0.92}, "stiff_vibrations_per_cm": [4055], "bonded_neighbours_Å": {"F119": "H120 0.92", "H120": "F119 0.92"}, "bader_charges_e": {"F119": -0.77, "H120": 0.77}, "homo_lumo_gap_eV": {"r²SCAN+rVV10": 9.72, "HSE06-D3(BJ)": 10.73}}, {"state": "the second arriving gas", "is": "a molecule of HF", "lengths_Å": {"F121–H122": 0.92}, "stiff_vibrations_per_cm": [4055], "bonded_neighbours_Å": {"F121": "H122 0.92", "H122": "F121 0.92"}, "bader_charges_e": {"F121": -0.77, "H122": 0.77}, "homo_lumo_gap_eV": {"r²SCAN+rVV10": 9.72, "HSE06-D3(BJ)": 10.73}}, {"state": "the adsorbed complex", "is": "a minimum off the path, the lowest that was found with the gas whole, which may lie at another site", "energy_eV": -1.4, "lengths_Å": {"F121–H120": 3.18, "F119–H120": 1.16, "F121–H122": 0.97, "H120–N110": 1.26, "F119–N110": 2.42}, "stiff_vibrations_per_cm": [1355, 1390, 3145], "bonded_neighbours_Å": {"N110": "H116 1.02, H113 1.03, H120 1.26, Si83 1.77", "F119": "H120 1.16", "H120": "F119 1.16, N110 1.26", "F121": "H122 0.97", "H122": "F121 0.97"}, "bader_charges_e": {"N110": -1.6, "F119": -0.79, "H120": 0.64, "F121": -0.84, "H122": 0.79, "sum over the atoms from the gas": -0.19}, "gap_eV": {"r²SCAN+rVV10": 5.06, "HSE06-D3(BJ)": 5.79}, "dipole_e_Å": 0.49, "other_bonds_since_the_reactants": "N110–H120 formed"}, {"state": "the path's start", "is": "a minimum", "energy_eV": -1.0, "lengths_Å": {"Si81–F119": 4.35, "F121–H120": 1.64, "O85–H122": 1.56, "F119–H120": 0.94, "F121–H122": 0.97, "Si81–O85": 1.64}}, {"state": "saddle 1", "is": "a saddle", "energy_eV": -0.02, "lengths_Å": {"Si81–F119": 1.99, "F121–H120": 1.14, "O85–H122": 1.07, "F119–H120": 1.14, "F121–H122": 1.33, "Si81–O85": 1.74}, "angles_deg": {"H120–F119–Si81": 116, "O85–Si81–F119": 82, "F119–H120–F121": 160, "H122–F121–H120": 79, "F121–H122–O85": 168, "Si81–O85–H122": 114}, "imaginary_wavenumber_per_cm": 307, "stiff_vibrations_per_cm": [1417, 1733, 2242], "bonded_neighbours_Å": {"Si81": "F118 1.60, F119 1.99, O78 1.60, O57 1.65, O85 1.74", "O85": "H122 1.07, Si61 1.71, Si81 1.74", "F119": "H120 1.14, Si81 1.99", "H120": "F121 1.14, F119 1.14", "F121": "H120 1.14", "H122": "O85 1.07"}, "bader_charges_e": {"Si81": 3.27, "O85": -1.55, "F119": -0.81, "H120": 0.75, "F121": -0.77, "H122": 0.7}, "gap_eV": {"r²SCAN+rVV10": 5.27, "HSE06-D3(BJ)": 5.95}, "dipole_e_Å": 0.84}, {"state": "intermediate 1", "is": "a minimum", "energy_eV": -0.31, "lengths_Å": {"Si81–F119": 1.65, "F121–H120": 0.95, "O85–H122": 0.98, "F119–H120": 1.63, "F121–H122": 1.79, "Si81–O85": 2.01}}, {"state": "saddle 2", "is": "a saddle", "energy_eV": -0.27, "lengths_Å": {"Si81–F119": 1.63, "F121–H120": 0.94, "O85–H122": 0.97, "F119–H120": 1.72, "F121–H122": 2.3, "Si81–O85": 2.12}, "angles_deg": {"H120–F119–Si81": 119, "O85–Si81–F119": 77, "F119–H120–F121": 165, "H122–F121–H120": 72, "F121–H122–O85": 111, "Si81–O85–H122": 102}, "stiff_vibrations_per_cm": [3638, 3694], "bonded_neighbours_Å": {"Si81": "O57 1.61, O78 1.62, O85 2.12, F118 1.63, F119 1.63", "O85": "H122 0.97, Si61 1.66, Si81 2.12", "F119": "Si81 1.63", "H120": "F121 0.94", "F121": "H120 0.94", "H122": "O85 0.97"}, "bader_charges_e": {"Si81": 3.27, "O85": -1.47, "F119": -0.84, "H120": 0.8, "F121": -0.82, "H122": 0.67}, "gap_eV": {"r²SCAN+rVV10": 5.17, "HSE06-D3(BJ)": 5.88}, "dipole_e_Å": 0.77}, {"state": "the path's end", "is": "a minimum", "energy_eV": -0.45, "lengths_Å": {"Si81–F119": 1.57, "F121–H120": 0.96, "O85–H122": 0.97, "F119–H120": 2.6, "F121–H122": 2.96, "Si81–O85": 2.74}, "stiff_vibrations_per_cm": [3331, 3660], "bonded_neighbours_Å": {"Si81": "F119 1.57, F118 1.59, O57 1.59, O78 1.62", "O85": "H122 0.97, Si61 1.65", "F119": "Si81 1.57", "H120": "F121 0.96", "F121": "H120 0.96", "H122": "O85 0.97"}, "bader_charges_e": {"Si81": 3.26, "O85": -1.45, "F119": -0.83, "H120": 0.78, "F121": -0.82, "H122": 0.67}, "gap_eV": {"r²SCAN+rVV10": 5.3, "HSE06-D3(BJ)": 6.1}, "dipole_e_Å": 0.53}, {"state": "the surface after the step", "is": "a minimum", "lengths_Å": {"Si81–F119": 1.58, "O85–H122": 0.97, "Si81–O85": 2.57}, "stiff_vibrations_per_cm": [3707], "bonded_neighbours_Å": {"Si81": "F119 1.58, F118 1.60, O57 1.60, O78 1.62", "O85": "H122 0.97, Si61 1.63", "F119": "Si81 1.58", "H122": "O85 0.97"}, "bader_charges_e": {"Si81": 3.26, "O85": -1.44, "F119": -0.84, "H122": 0.64}, "gap_eV": {"r²SCAN+rVV10": 5.26, "HSE06-D3(BJ)": 5.99}, "band_edges_from_the_vacuum_eV": {"r²SCAN+rVV10": {"highest_filled": -6.02, "lowest_empty": -0.76}, "HSE06-D3(BJ)": {"highest_filled": -6.78, "lowest_empty": -0.8}}, "dipole_e_Å": 0.82}, {"state": "the leaving gas", "is": "a molecule of HF", "lengths_Å": {"F121–H120": 0.92}, "stiff_vibrations_per_cm": [4047], "bonded_neighbours_Å": {"H120": "F121 0.92", "F121": "H120 0.92"}, "bader_charges_e": {"H120": 0.76, "F121": -0.76}, "homo_lumo_gap_eV": {"r²SCAN+rVV10": 9.72, "HSE06-D3(BJ)": 10.72}}]}, "structures": {"about": "Positions in Å of the reacting groups and the atoms that hold them, with the vacuum along +z. The minima and saddles are r²SCAN+rVV10's. The slab is periodic in its plane, so two bonded atoms may be printed a cell apart.", "the path's start": "O57 5.37 11.15 11.67; Si61 7.44 14.07 11.82; O78 3.79 13.15 12.39; Si81 5.11 12.32 12.74; O85 6.38 13.36 12.87; F118 4.98 11.70 14.19; F119 3.63 14.75 16.02; H120 4.45 14.76 15.56; F121 5.93 14.85 14.87; H122 6.13 14.27 14.12", "saddle 1": "O57 5.53 11.40 11.65; Si61 7.49 14.07 11.78; O78 3.77 13.07 12.40; Si81 5.07 12.31 12.95; O85 6.46 13.36 12.96; F118 5.06 11.12 14.02; F119 4.65 13.32 14.61; H120 5.45 14.07 14.95; F121 6.41 14.68 14.96; H122 6.56 13.98 13.83", "saddle 2": "O57 5.64 11.35 11.76; Si61 7.41 14.15 11.80; O78 3.71 13.08 12.49; Si81 4.83 12.02 12.97; O85 6.15 13.66 12.77; F118 3.96 10.72 13.44; F119 5.33 12.28 14.50; H120 5.44 13.89 15.08; F121 5.36 14.81 15.21; H122 5.57 14.42 12.95", "the path's end": "O57 5.43 11.14 11.76; Si61 7.52 14.26 11.75; O78 3.76 13.00 12.51; Si81 4.66 11.75 13.01; O85 6.37 13.89 12.87; F118 3.71 10.62 13.61; F119 5.49 12.06 14.31; H120 6.75 14.34 14.39; F121 7.01 14.79 15.19; H122 5.53 14.32 12.67"}, "notes_on_the_results": {"doubts": ["Its top sheet keeps the crystal's tilts. In r²SCAN+rVV10 another pattern of tilts is lower, by 9 meV for each NH₂."]}, "run_times": ["search for the lowest product with the learned potential PET-MAD and D3(BJ), 2 runs (120 to 122 atoms): 547 to 660 s each on 16 vCPUs (AMD EPYC).", "search for the step's paths with the learned potential PET-MAD and D3(BJ) (122 atoms): 3,264 s on 16 vCPUs (AMD EPYC).", "starts for a second search with the learned potential PET-MAD and D3(BJ) (122 atoms): 487 s on 8 vCPUs (AMD EPYC).", "searches for saddles and their ends with a learned potential, and not DFT (122 atoms): 105 s on one shared H100.", "single points on a second search's paths with the learned potential PET-MAD and D3(BJ) (122 atoms): 255 s on 4 vCPUs (Intel Xeon).", "first guesses at the step's saddles with the learned potential PET-MAD and D3(BJ) (120 atoms): 397 s on 16 vCPUs (AMD EPYC).", "relaxations with a learned potential, and not DFT (120 atoms): 20 s on one shared H100.", "checks of the proposed structures with the learned potential PET-MAD and D3(BJ) (120 atoms): 29 s on 8 vCPUs (Intel Xeon).", "search for adsorbed complexes with the learned potential PET-MAD and D3(BJ), 3 runs (122 atoms): 523 to 602 s each on 16 vCPUs (AMD EPYC, Intel Xeon).", "single points of a molecule or a capped cluster in HSE06-D3(BJ), ωB97M-V, r²SCAN+rVV10, in a triple-zeta basis, in PySCF, 8 runs (2 to 22 atoms): 6 to 233 s each on 8 vCPUs (AMD EPYC, Intel Xeon).", "CCSD(T) of a molecule or a capped cluster in a triple-zeta basis, with MP2 in a quadruple-zeta one, in PySCF, 6 runs (18 to 22 atoms): 399 to 1,714 s each on 16 vCPUs (AMD EPYC, Intel Xeon).", "CCSD(T) of a molecule or a capped cluster in a triple-zeta basis, with MP2 in a quadruple-zeta one, in PySCF, 2 runs (2 atoms): 5 to 10 s each on 8 vCPUs (AMD EPYC, Intel Xeon)."]}